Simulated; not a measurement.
{"material": "amorphous Sn₄₄In₃₉Ga₁₇ oxide", "family": "amorphous oxide semiconductors", "design": {"base": "Sn", "second": "Ga", "second_percent": 17, "third": "In", "third_percent": 39, "fourth": null, "fourth_percent": 0}, "nominal_atomic_percent": {"Ga": 6.25, "In": 14.34, "O": 63.24, "Sn": 16.18}, "method": "One cell of this glass, which learned potentials quenched from the melt and DFT then relaxed. One cell's values scatter about the glass's. Springs kept the hot anions from pairing. So fast a quench leaves more disorder than a real glass has, and the composition may really crystallise or unmix. VASP then calculated the cells in r²SCAN+rVV10 at one k-point, without spin. A cell counts as relaxed if no force is over 0.15 eV/Å. A learned potential proposes how the ions follow a strain or a field, and directions in which it slides are pinned. That can leave one cell's modulus a fifth too high. The moduli are Voigt's averages, an upper bound. Neighbours are counted within 1.32 times the cation's usual distance to its three nearest anions, and their means are over the cations. The mean bond length averages each kind of bond's median. The formation energy is from the elements' crystals and molecules, whose runs had their own cutoff and k-meshes, with no correction. The electrons' responses are plain r²SCAN's. ε∞ is from our DFT code, by perturbation theory on a 3×3×3 mesh, with the cells as VASP had relaxed them. The ions' part of κ is VASP's, with Born charges from a finite field at one k-point. The spectrum is VASP's, of independent electrons on a 3×3×3 mesh, with the empty bands raised by HSE06's shift. Tauc's line is fitted where α is 30,000 to 200,000 per cm, and no gap is given where it ends well below the cells' lowest transitions. The index is at 633 nm, from our DFT code's ε∞, with that spectrum's dispersion.", "check_against_measurements": {"summary": "Against measurements on dense films and bulk glasses of oxides and oxynitrides, this method's mean error, and its root-mean-square error in a change, were: density 1% low and 5% (45 cases); Young's modulus 18% low and 21% (29 cases); index 1% high and 3% (34 cases); dielectric constant κ 3% low and 37% (76 cases); Tauc gap 13% low and 23% (31 cases, and 1 with no value). Over amorphous materials of all sorts, they were 1% high and 2% for 50 bond lengths, and 1% high and 13% for 53 coordination numbers. No formation energy or thermal conductivity was compared. Those cases had ε∞ from VASP's finite field at one k-point, so the index and κ with our DFT code's ε∞ haven't been compared with measurements.", "properties": {"density": {"bar": "met", "least_change_taken_as_resolved": "12%"}, "Young's modulus": {"bar": "missed, with an error in a change of 21% (23% among films), against a bar of 11% and 64% for predicting no change", "least_change_taken_as_resolved": "26%"}, "refractive index": {"bar": "missed, with an error in a change of 4.1% among films, against a bar of 3.5% and 19% for predicting no change", "least_change_taken_as_resolved": "7%"}, "dielectric constant κ": {"bar": "missed, with an error in a change of 37% (45% among films), against a bar of 15% and 90% for predicting no change", "least_change_taken_as_resolved": "57%"}, "mean bond length": {"bar": "missed, with an error in a change of 2.7% among films, against a bar of 2% and 22% for predicting no change", "least_change_taken_as_resolved": "4%"}, "mean coordination number": {"bar": "missed, with an error in a change of 13% (15% among films), against a bar of 10% and 69% for predicting no change", "least_change_taken_as_resolved": "17%"}}}, "atoms_in_the_cell": {"Ga": 6, "In": 14, "O": 62, "Sn": 16}, "density_g_per_cm3": 6.261, "youngs_modulus_gpa": 105.738, "mean_coordination": 5.444, "mean_bond_length_angstrom": 2.071, "formation_energy_ev_per_atom": -1.793, "static_dielectric_constant": 12.609, "refractive_index": 2.083, "bulk_modulus_gpa": 106.289, "shear_modulus_gpa": 39.626, "electronic_dielectric_constant": 4.125, "hse06_gap_between_levels_at_gamma_ev": 2.446, "failures": [], "structure_from_the_learned_potential": {"cubic_cell_side_angstrom": 10.944, "positions_angstrom": {"Ga": [[10.922, 0.572, 6.972], [0.18, 1.54, 2.14], [6.977, 10.175, 10.58], [2.831, 4.778, 6.006], [1.574, 9.411, 5.414], [2.651, 0.773, 9.01]], "In": [[4.307, 4.037, 0.216], [2.365, 4.431, 2.909], [7.901, 4.649, 5.822], [2.388, 3.626, 8.67], [8.938, 9.917, 2.445], [7.224, 7.446, 8.037], [9.562, 7.918, 10.858], [10.368, 5.637, 8.51], [2.452, 6.579, 0.345], [0.757, 7.469, 2.838], [4.356, 9.719, 6.67], [5.707, 9.916, 3.726], [8.529, 6.322, 3.083], [5.251, 6.547, 5.185]], "O": [[10.293, 3.887, 9.863], [8.788, 6.897, 9.226], [10.821, 9.971, 5.963], [7.902, 7.436, 1.333], [1.411, 4.639, 4.82], [0.213, 6.404, 10.601], [6.589, 2.95, 5.231], [10.683, 8.83, 1.638], [4.149, 3.39, 2.173], [5.995, 6.419, 9.595], [2.596, 8.677, 1.112], [1.175, 4.729, 7.39], [9.599, 0.725, 8.272], [4.085, 4.891, 4.472], [8.244, 1.777, 10.439], [3.946, 2.378, 9.744], [3.74, 6.19, 6.736], [6.491, 2.211, 7.766], [0.016, 0.735, 0.379], [2.432, 6.45, 2.49], [6.596, 5.973, 6.699], [2.841, 10.767, 10.589], [7.144, 2.751, 2.66], [5.312, 8.282, 7.797], [7.336, 0.065, 3.328], [0.214, 9.1, 9.985], [5.476, 8.663, 2.022], [8.844, 8.417, 3.86], [4.284, 0.042, 2.54], [5.97, 0.101, 5.969], [10.504, 5.827, 2.514], [4.282, 2.058, 4.501], [0.746, 1.976, 6.158], [0.695, 7.955, 4.758], [6.785, 10.815, 8.873], [1.408, 10.944, 2.418], [8.832, 0.986, 5.849], [1.553, 2.456, 3.07], [4.95, 8.538, 4.978], [5.728, 0.47, 0.248], [9.189, 6.271, 5.219], [10.045, 2.922, 1.44], [8.221, 9.026, 6.895], [6.682, 5.424, 3.845], [8.553, 9.806, 0.348], [9.292, 3.477, 4.551], [6.245, 3.396, 10.779], [1.263, 2.034, 9.229], [5.588, 8.893, 10.477], [9.763, 0.799, 3.119], [2.846, 10.627, 5.015], [4.028, 0.604, 7.739], [1.355, 10.677, 8.068], [8.545, 5.016, 1.004], [2.707, 7.715, 9.415], [1.759, 4.443, 0.809], [9.457, 4.26, 7.179], [10.825, 7.507, 7.439], [4.554, 6.017, 0.962], [2.539, 8.651, 6.801], [3.362, 5.189, 9.611], [3.608, 3.347, 6.94]], "Sn": [[7.969, 3.167, 0.885], [4.266, 6.744, 8.564], [10.648, 4.752, 0.777], [8.261, 1.741, 4.111], [2.84, 0.987, 3.514], [7.744, 0.101, 7.179], [10.212, 1.852, 9.825], [1.139, 10.004, 0.601], [6.07, 7.208, 0.602], [9.751, 8.167, 5.705], [5.937, 1.756, 9.617], [4.284, 9.89, 0.836], [4.995, 1.949, 6.421], [5.504, 3.646, 3.618], [10.886, 3.729, 5.852], [1.252, 8.665, 8.343]]}}, "structure_relaxed_by_dft": {"cubic_cell_side_angstrom": 10.926, "positions_angstrom": {"Ga": [[10.91, 0.579, 6.941], [0.174, 1.541, 2.142], [6.958, 10.152, 10.549], [2.821, 4.775, 5.999], [1.574, 9.385, 5.398], [2.649, 0.785, 8.993]], "In": [[4.283, 4.017, 0.224], [2.361, 4.421, 2.907], [7.881, 4.614, 5.836], [2.383, 3.637, 8.663], [8.9, 9.878, 2.446], [7.221, 7.432, 8.037], [9.552, 7.913, 10.843], [10.35, 5.618, 8.496], [2.462, 6.563, 0.338], [0.802, 7.483, 2.807], [4.348, 9.703, 6.659], [5.689, 9.9, 3.728], [8.522, 6.292, 3.092], [5.247, 6.533, 5.175]], "O": [[10.255, 3.881, 9.857], [8.781, 6.874, 9.223], [10.794, 9.942, 5.95], [7.903, 7.454, 1.354], [1.398, 4.657, 4.801], [0.226, 6.394, 10.585], [6.579, 2.939, 5.223], [10.656, 8.829, 1.638], [4.136, 3.363, 2.173], [6.001, 6.412, 9.591], [2.578, 8.658, 1.12], [1.17, 4.737, 7.379], [9.578, 0.701, 8.251], [4.077, 4.876, 4.465], [8.225, 1.776, 10.42], [3.918, 2.36, 9.732], [3.756, 6.175, 6.734], [6.469, 2.256, 7.761], [0.027, 0.76, 0.368], [2.457, 6.428, 2.477], [6.598, 5.971, 6.685], [2.83, 10.748, 10.573], [7.121, 2.744, 2.641], [5.321, 8.283, 7.785], [7.312, 0.067, 3.312], [0.218, 9.087, 9.966], [5.451, 8.636, 2.033], [8.804, 8.386, 3.874], [4.271, 0.049, 2.537], [5.974, 0.1, 5.955], [10.5, 5.847, 2.498], [4.279, 2.051, 4.497], [0.742, 1.981, 6.102], [0.693, 7.925, 4.736], [6.772, 10.802, 8.841], [1.41, 10.925, 2.417], [8.82, 0.999, 5.833], [1.542, 2.462, 3.078], [4.925, 8.516, 4.968], [5.706, 0.471, 0.243], [9.202, 6.218, 5.228], [10.006, 2.938, 1.476], [8.218, 8.996, 6.883], [6.663, 5.415, 3.823], [8.546, 9.804, 0.334], [9.273, 3.478, 4.524], [6.224, 3.401, 10.754], [1.231, 2.037, 9.152], [5.556, 8.865, 10.463], [9.744, 0.777, 3.115], [2.844, 10.622, 5.02], [4.031, 0.601, 7.726], [1.362, 10.657, 8.043], [8.511, 5.032, 1.007], [2.715, 7.718, 9.404], [1.76, 4.406, 0.797], [9.439, 4.208, 7.187], [10.808, 7.482, 7.433], [4.567, 5.99, 0.978], [2.54, 8.617, 6.787], [3.368, 5.192, 9.597], [3.595, 3.334, 6.933]], "Sn": [[7.948, 3.179, 0.874], [4.273, 6.747, 8.556], [10.631, 4.748, 0.784], [8.249, 1.738, 4.091], [2.832, 0.994, 3.516], [7.743, 0.077, 7.149], [10.184, 1.848, 9.788], [1.13, 9.999, 0.599], [6.072, 7.192, 0.622], [9.741, 8.127, 5.694], [5.926, 1.758, 9.598], [4.269, 9.873, 0.843], [4.99, 1.945, 6.414], [5.491, 3.632, 3.612], [10.861, 3.741, 5.824], [1.252, 8.651, 8.326]]}}, "run_times": ["melt and quench on the learned potential PET-MAD-S 1.6, 6 runs (98 to 103 atoms): 2,195 to 6,760 s each on 16 vCPUs (AMD EPYC, Intel Xeon).", "r²SCAN response to a field in our DFT code, 4 runs (98 to 103 atoms): 27 to 32 s each on one H100."]}